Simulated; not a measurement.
{"formula": "C3H9ClOPdS", "space_group": "P2_1/c", "property": "orbital make-up of the electronic states", "method": {"name": "r²SCAN+rVV10, with Löwdin's projections of the states", "program": "our DFT code", "known_error": "In our tests on 61 crystals, our DFT code and VASP agreed within 0.05 eV on a centre and 1 point on a share nine times in ten, but another choice of orbitals often changes a share by 10 to 60% of itself, and typically moves a centre by 0.1 eV, or by 0.3 for an early metal's d and 0.7 for a metal's p."}, "notes": ["Our DFT code projects the states on free atoms' orbitals, made orthogonal by Löwdin's method, and our own script averages over energy, so counts and shares are approximate.", "A shell's centre is the mean energy of the middle 80% of its filled states, over all its element's atoms, and its marks are the means around their 10% and 90% points. Its count includes its share of the bonds, so a formally empty shell has one too.", "Energies are from the valence-band top, and states are counted down to −12 eV. A shell may have gaps between its marks, so its centre is a mean and needn't be a level. Weight in a distant band can pull a mark far out, and the centre too.", "The shares of the highest filled and the lowest empty state are means over any states that are degenerate with them. Those within 0.3 eV can differ, since a flatter band nearby can outweigh that state.", "The rest of the states lies in shells that aren't named, such as most elements' outer s, or in no orbital, as between the atoms. Most metals' empty p shells aren't projected on, so their neighbours' counts and shares take in part of that weight.", "The remaining notes are on the crystal's structure and ground state.", "In a crystal of molecules, the gap in r²SCAN+rVV10 was typically 35 to 45% narrower than by G₀W₀ in our tests."], "caution": "Some of these results are doubtful; see the notes after them.", "values": {"filled_shells": {"Pd 4d": {"electrons_per_atom": 9.0, "centre_eV": -1.6, "lower_mark_eV": -4.5, "upper_mark_eV": -0.3}, "H 1s": {"electrons_per_atom": 0.7, "centre_eV": -5.84, "lower_mark_eV": -11.4, "upper_mark_eV": -3.3}, "C 2p": {"electrons_per_atom": 3.4, "centre_eV": -4.74, "lower_mark_eV": -6.8, "upper_mark_eV": -1.8}, "O 2p": {"electrons_per_atom": 4.8, "centre_eV": -3.15, "lower_mark_eV": -6.7, "upper_mark_eV": -1.2}, "S 3p": {"electrons_per_atom": 2.4, "centre_eV": -6.11, "lower_mark_eV": -8.0, "upper_mark_eV": -2.7}, "Cl 3p": {"electrons_per_atom": 5.5, "centre_eV": -2.61, "lower_mark_eV": -4.5, "upper_mark_eV": -0.8}}, "shares_within_0.3_eV_of_the_valence_band_top_percent": {"Pd 4d": 57, "C 2p": 13, "O 2p": 8, "S 3p": 5, "Cl 3p": 3, "H 1s": 2, "the rest": 14}, "shares_within_0.3_eV_of_the_conduction_band_bottom_percent": {"Pd 4d": 33, "C 2p": 25, "Cl 3p": 10, "S 3p": 8, "O 2p": 5, "H 1s": 2, "the rest": 16}, "shares_of_the_highest_filled_state_percent": {"Pd 4d": 53, "C 2p": 16, "O 2p": 8, "S 3p": 5, "Cl 3p": 4, "H 1s": 2, "the rest": 13}, "shares_of_the_lowest_empty_state_percent": {"Pd 4d": 34, "C 2p": 25, "Cl 3p": 8, "S 3p": 8, "O 2p": 5, "H 1s": 3, "the rest": 17}}, "structure": {"cell": {"a": 8.941, "b": 7.394, "c": 11.311, "beta": 117.02}, "sites": [["Pd", "4e", 0.0498, 0.2083, 0.0895], ["H", "4e", 0.0431, 0.5969, 0.7628], ["H", "4e", 0.0579, 0.0341, 0.4014], ["H", "4e", 0.2143, 0.6316, 0.9247], ["H", "4e", 0.2193, 0.6551, 0.1688], ["H", "4e", 0.2095, 0.5734, 0.3146], ["H", "4e", 0.3116, 0.242, 0.4116], ["H", "4e", 0.4094, 0.6175, 0.3171], ["H", "4e", 0.4103, 0.0946, 0.3414], ["H", "4e", 0.4889, 0.6981, 0.5805], ["C", "4e", 0.0814, 0.598, 0.8695], ["C", "4e", 0.2803, 0.572, 0.2577], ["C", "4e", 0.3909, 0.2346, 0.3617], ["O", "4e", 0.4026, 0.1517, 0.6432], ["S", "4e", 0.2898, 0.152, 0.7064], ["Cl", "4e", 0.1986, 0.5385, 0.5378]], "relaxed_in": "r²SCAN+rVV10", "starting_structure": "a measured one from the Crystallography Open Database"}, "ground_state": {"method": "r²SCAN+rVV10", "program": "our DFT code", "energy_above_hull_meV_per_atom": 192, "magnetic_order": "none"}, "notes_on_the_results": {"notes": ["What a shell has below the lowest energy that is counted, as in the 2s bands of N, O and F, is left out, so its count can be short. That limit may run through a band here, so the marks and centres of H 1s may depend on it."]}, "run_times": {"this_property": ["Our DFT code, r²SCAN+rVV10 single point with density of states (64 atoms, 36 k-points, 336-point k-mesh for the density of states): 2.6 min on 16 vCPUs (Intel Xeon)."]}}